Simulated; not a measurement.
{"formula": "YMnCrO5", "space_group": "P2_1/c", "property": "refractive index and optical absorption", "method": {"name": "r²SCAN+U by independent particles, moved to HSE06's gap, without excitons, local fields, phonons or spin–orbit coupling", "program": "dft", "known_error": "We have no test on magnets, and in our tests on 54 other crystals with direct gaps over 1.2 eV, it missed the refractive index measured below the gap by 3% on average."}, "notes": ["HSE06 can hold up moments and open a false gap in a compound that is really a metal, as many with one d electron or a mixed valence are.", "The onsets share the error of HSE06's gap. In our tests on 44 magnetic insulators of 3d metals, HSE06 missed the measured gap, mostly an edge of absorption, by 0.7 eV on average, and was usually too wide.", "Coordinates of k are in the reciprocal axes of the conventional cell.", "The remaining notes are on the crystal's structure and ground state.", "In our tests on oxides, the gap in r²SCAN with a U missed measured ones by 0.5 eV on average, and was about as often too wide as too narrow.", "r²SCAN+U can choose the wrong magnetic order, or give one to a crystal that really has none.", "With a U, an order of the d orbitals can distort a crystal far more than it really does."], "caution": "Some of these results are doubtful; see the notes after them.", "values": {"refractive_index_at_long_wavelengths": 2.53, "electronic_permittivity": 6.38, "refractive_index_at_589_nm": 2.79, "refractive_index_at_589_nm_by_polarisation": {"nearly perpendicular to the ab plane": 2.46, "along b": 2.46, "at 7° from a": 3.37}, "birefringence_at_long_wavelengths": 0.321, "birefringence_at_589_nm": 0.908, "abbe_number": null, "onset_of_direct_absorption_at_1_per_μm_eV": 1.74, "onset_above_band_gap_eV": 0.02, "onset_of_direct_absorption_at_10_per_μm_eV": 1.88, "direct_absorption_at_589_nm_per_μm": 26, "efficiency_of_an_ideal_solar_cell_0.5_μm_thick_by_direct_absorption_percent": 27.8}, "structure": {"cell": {"a": 5.737, "b": 7.218, "c": 8.495, "beta": 90.14}, "sites": [["Y", "4e", 0.0026, 0.1356, 0.1728], ["Mn", "4e", 0.4967, 0.0913, 0.8497], ["Cr", "4e", 0.2535, 0.5054, 0.9967], ["O", "4e", 0.007, 0.1659, 0.4456], ["O", "4e", 0.241, 0.1093, 0.7081], ["O", "4e", 0.244, 0.6103, 0.7933], ["O", "4e", 0.2753, 0.5012, 0.5008], ["O", "4e", 0.4922, 0.6449, 0.0789]], "relaxed_in": "r²SCAN+U (U = 1.7 eV on Mn and 1 eV on Cr)", "starting_structure": "a calculated one from the Materials Project"}, "ground_state": {"method": "r²SCAN+U", "program": "dft", "energy_above_hull_meV_per_atom": 32, "magnetic_order": "ferromagnetic"}, "notes_on_the_results": {"notes": ["Every transition is moved up by 1.35 eV, which makes the least direct gap 1.74 eV, as in HSE06. The band gap in HSE06 is 1.71 eV, and without phonons nothing is absorbed between the two.", "The transition across r²SCAN+U's least direct gap, at a point near k = (0.4, 0.36, 0.04), is weak: its Kane energy 2|p|²/m is 0.04 eV, as a mean over polarisations. No transition at that point up to 3.0 eV higher has a mean Kane energy of 1 eV.", "Some polarisation reaches 1 per μm at 1.74 eV, and at 1.85 eV all of them do, a spread of 0.11 eV. The first polarisation lies at 23° from c and the last at 25° from a, 88° apart.", "Up to 9 eV, the mean ε₂, smoothed by 0.1 eV, has peaks of 6.2 at 2.1 eV, 2.1 at 3.8 eV and 4.9 at 6.7 eV.", "Light of 589 nm lies above the direct gap, so the index there is the real part of a complex one, which we haven't tested and which can change fast with the wavelength. The mean index doesn't rise from 656 nm to 486, where it is 3.42 and 1.93, so it has no Abbe number.", "Sunlight (AM1.5G) offers 22.1 mA/cm² above the band gap of 1.71 eV, of which a film 500 nm thick on a mirror, with no reflection at its front, absorbs 21.4. With only the radiative loss of a perfect absorber with that gap, a film's efficiency would be 27.8%. That is as uncertain as the absorption near the edge.", "The shift exceeds the gap that it corrects, so the strength of the absorption near the edge is uncertain. Where that absorption is strong, the index is uncertain too, even at long wavelengths. In a magnet one shift for all transitions is crude, and those within an ion's own shell, which colour many such crystals, are missing.", "The remaining notes are on the crystal's structure and ground state.", "The crystal's relaxation began in space group Pbam with 32 atoms in the primitive cell, and didn't keep that symmetry."]}, "run_times": {"this_property": ["HSE06 single point with band energies (32 atoms, 24 k-points, bands at 6 k-points, spin-polarised): 2.6 min on 16 vCPUs (AMD EPYC).", "r²SCAN+U single point with independent-particle optics (32 atoms, 120 k-points, 60-point k-mesh for the optics, 295 bands, k·p interpolation between the k-points, spin-polarised): 1.7 min on 16 vCPUs (AMD EPYC).", "r²SCAN+U single point with independent-particle optics (32 atoms, 120 k-points, 1 k-point for the optics, 96 empty bands, spin-polarised): 2.1 min on 16 vCPUs (AMD EPYC).", "Together these used 1.7 vCPU-hours."]}}